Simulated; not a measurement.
{"formula": "Sr2Mg6IrPt", "space_group": "Fm-3m", "property": "relaxed structure and formation energy", "method": {"name": "r²SCAN", "program": "our DFT code", "known_error": "On alloys and other crystals with few anions or none in our tests, it missed measured formation enthalpies by 0.05 eV per atom and volumes by 1.5% on average. Its competing phases and elements may have used any of our builds. Put on one zero, their energies agreed within 0.13 meV per atom in nine of ten, but about one magnetic run in fifty ended in another state."}, "notes": ["A learned potential took the relaxation's first steps, and DFT finished it. No distortion of lower symmetry was looked for, except any that an order of spins or orbitals brings, so the crystal may be unstable against one.", "The values with spin–orbit coupling rest on a further run, with no atom moved. All the others leave it out. In our tests on six compounds, our DFT code and VASP differed by 0.01 eV per atom on average in the coupling's effect on the formation energy.", "The hull is built from a list of measured and predicted phases of these elements, in the same method. Most of those were relaxed by a learned potential and then loosely by DFT, which in a few left the potential's cell as it was.", "In our tests the cohesive energies of 22 transition metals missed by 0.4 eV per atom on average, and a compound carries its elements' errors in proportion.", "The states at the Fermi level are averaged over about 0.1 eV.", "The formation energy is relative to fcc Sr (ferromagnetic in r²SCAN, unlike the real metal; the moments lower that metal by about 8 meV per Sr atom), hcp Mg, fcc Ir and fcc Pt.", "Our list of phases has no other structure of this formula, so none was compared."], "values": {"formation_energy_eV_per_atom": -0.346, "energy_above_hull_meV_per_atom": 70, "cohesive_energy_eV_per_atom": 3.01, "band_gap_eV": 0.0, "states_at_fermi_level_per_eV_per_atom": 0.36, "unenhanced_sommerfeld_coefficient_mJ_per_K2_per_mol_of_atoms": 0.86, "density_g_per_cm3": 4.49, "volume_Å3_per_atom": 26.17, "magnetic_order": "none", "formation_energy_with_spin_orbit_eV_per_atom": -0.334, "band_gap_with_spin_orbit_eV": 0.0, "states_at_fermi_level_with_spin_orbit_per_eV_per_atom": 0.4, "dimensions_of_bonding": 3, "is_polar": false, "nearest_neighbours_Å": {"Mg–Ir": 2.53, "Mg–Pt": 2.55, "Sr–Mg": 3.59}, "neighbours": {"Sr": "12 Mg at 3.59 Å [cuboctahedron]", "Mg": "1 Ir at 2.53 Å, 1 Pt at 2.55 Å (Ir–Mg–Pt 180°), 8 Mg (4 at 3.57 and 4 at 3.61 Å) and 4 Sr at 3.59 Å", "Ir": "6 Mg at 2.53 Å [octahedron]", "Pt": "6 Mg at 2.55 Å [octahedron]"}, "lowest_mixture_of_other_formulas": [{"formula": "SrMg2Pt", "space_group": "Cmcm", "share_of_atoms": 0.4, "formation_energy_eV_per_atom": -0.644, "structure_is_by_analogy": true}, {"formula": "Mg3Ir", "space_group": "P6_3cm", "share_of_atoms": 0.267, "formation_energy_eV_per_atom": -0.35, "structure_is_from": "the Materials Project"}, {"formula": "SrMg2", "space_group": "P6_3/mmc", "share_of_atoms": 0.2, "formation_energy_eV_per_atom": -0.111, "structure_is_from": "the Materials Project"}, {"formula": "SrMg2Ir", "space_group": "Cmcm", "share_of_atoms": 0.133, "formation_energy_eV_per_atom": -0.323, "structure_is_from": "OQMD"}], "energy_above_that_mixture_meV_per_atom": 70}, "structure": {"cell": {"a": 10.154}, "sites": [["Sr", "8c", 0.25, 0.25, 0.25], ["Mg", "24e", 0.2489, 0, 0], ["Ir", "4a", 0, 0, 0], ["Pt", "4b", 0.5, 0.5, 0.5]], "relaxed_in": "r²SCAN", "before_relaxation": {"source": "a calculated one from the Alexandria database", "space_group": "Fm-3m", "cell": {"a": 10.225}, "sites": [["Sr", "8c", 0.25, 0.25, 0.25], ["Mg", "24e", 0.249, 0, 0], ["Ir", "4a", 0, 0, 0], ["Pt", "4b", 0.5, 0.5, 0.5]]}}, "notes_on_the_results": {"notes": ["No lower state came from starting with parallel or opposed spins."]}, "run_times": {"relaxation_and_ground_state": ["The learned potential PET-MAD, first guess at the structure, which DFT may not use (10 atoms): 10 s on 4 vCPUs (AMD EPYC).", "Our DFT code, r²SCAN single point, 7 runs (10 atoms): from 4 s (5×5×5 k-mesh, light settings) to 10 s (5×5×5 k-mesh, spin-polarised, light settings) on 4 vCPUs (AMD EPYC), summing to 46 s.", "Our DFT code, r²SCAN single point, 2 runs (20 atoms, 64 k-points, spin-polarised, light settings): 19 to 29 s each on 16 vCPUs (Intel Xeon).", "Our DFT code, r²SCAN relaxation (10 atoms, 6×6×6 k-mesh, 4 steps): 7 s on 4 vCPUs (AMD EPYC).", "Our DFT code, r²SCAN single point with band energies (10 atoms, 6×6×6 k-mesh, bands at 47 k-points): 12 s on 4 vCPUs (AMD EPYC).", "Our DFT code, r²SCAN single point with density of states (10 atoms, 4×4×4 k-mesh, 8×8×8 k-mesh for the density of states): 8 s on 4 vCPUs (AMD EPYC).", "Our DFT code, r²SCAN+SOC single point with density of states (10 atoms, 4×4×4 k-mesh, 8×8×8 k-mesh for the density of states): 8 s on 16 vCPUs (Intel Xeon).", "Together these used 20 vCPU-minutes."]}}